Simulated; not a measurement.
{"formula": "CoPdSb4", "space_group": "P2/m", "property": "optical response and colour of a metal", "method": {"name": "r²SCAN", "program": "dft", "known_error": "In our tests on 21 metals, its reflectance near 633 nm missed the measured one by 4 percentage points in the median, but by 19 to 28 in copper, TiN and AuAl₂, and in an earlier test by 38 in VN."}, "notes": ["The spectrum is that of independent particles, without local fields or spin–orbit coupling. The free electrons' damping isn't calculated, but taken as 0.1 eV. The transitions between bands are smeared by 0.1 eV, and their lifetimes, which would smooth peaks and dips, are left out.", "A reflectance is a flat surface's at normal incidence, and the colour is that of its mirror reflection in daylight. They and ε are means over polarisations. The film is free-standing and has that mean ε, and the sunlight is AM1.5G. The sphere is far smaller than the wavelength, and a value for a range is a mean over photon energy.", "The lowest plasmon is taken as the first energy at which ε₁ rises through zero with an ε₂ under 2, or under 5 if that zero is sharp. The strongest peak of energy loss can lie far higher. Over 8 eV ε₁ often grazes zero, so the plasmon can be many eV wide, and another zero could have counted. Its energy hasn't been tested against measurement.", "The remaining notes are on the crystal's structure and ground state.", "r²SCAN puts the magnetic metals Cr, Fe and Co too low in energy beside many of their compounds, so one that has been made can seem unstable, most of all where that element is among its competing phases."], "structure": {"cell": {"a": 5.328, "b": 3.831, "c": 6.463, "beta": 89.9}, "sites": [["Co", "1a", 0, 0, 0], ["Pd", "1h", 0.5, 0.5, 0.5], ["Sb", "2m", 0.1966, 0, 0.6516], ["Sb", "2n", 0.2762, 0.5, 0.1264]], "relaxed_in": "r²SCAN", "starting_structure": "a calculated one, made by putting other elements into a structure from the Materials Project or the Crystallography Open Database and relaxing it with the learned potential PET-OMat"}, "values": {"unscreened_plasma_energy_of_free_electrons_eV": 3.68, "least_unscreened_plasma_energy_over_polarisations_eV": 2.61, "polarisation_of_plasmon_and_onset": "in the direction in which the crystal conducts best", "lowest_plasmon_eV": 17.18, "interband_onset_eV": null, "reflectance_percent": {"450 nm": 59, "550 nm": 58, "633 nm": 61, "650 nm": 60}, "permittivity_at_633_nm": {"ε1": 5.5, "ε2": 36}, "interband_ε2": {"0.5 eV": 29, "0.75 eV": 22, "1 eV": 18, "1.25 eV": 24, "1.5 eV": 29, "2 eV": 35, "3 eV": 21, "5 eV": 6.7}, "colour_CIELAB": {"L*": 81, "a*": 3, "b*": 0, "C*": 3}, "sunlight_absorbed_by_an_opaque_piece_percent": 43, "daylight_through_a_10_nm_film_percent": 15, "width_of_hyperbolic_range_eV": 0.0, "absorption_of_a_small_sphere_in_water_um2_per_um3": {"400 to 700 nm": 10, "700 to 1350 nm": 3.5}, "mean_interband_ε2_from_800_to_2500_nm": 23}, "ground_state": {"method": "r²SCAN", "program": "dft", "energy_above_hull_meV_per_atom": 8, "magnetic_order": "none"}, "notes_on_the_results": {"notes": ["The free electrons' plasma energy is 3.68 eV (4.6 along b, 3.5 at 13° from a and 2.6 at 12° from c). The plasmon is given for light polarised in the direction in which the crystal conducts best. That polarisation's ε₁ first rises through zero at 0.93 eV, but with an ε₂ of 16 that is too damped to count as a plasmon. The lowest zero that is sharp, or has little loss, is the plasmon at 17.18 eV.", "Up to 8 eV, the mean ε₂ of the transitions between bands has a local peak of 36 at 1.9 eV. For light polarised in the direction in which the crystal conducts best, the ε₂ of the transitions between bands is already over 1 at 0.3 eV, the lowest energy that is looked at, so no onset is given. A clear window, in which it stays under 1 just above the plasmon, is looked for only where the plasmon lies under 5 eV.", "At 633 nm, depending on the polarisation, the reflectance runs from 59 to 64%, a contrast of 5 points.", "The absorption of a small sphere of it in water has no strong, clear peak between 0.5 and 5 eV, but rises to 76 μm² per μm³ by 5 eV. The sphere's plasmon needs ε₁ near −3.5 and a small ε₂.", "From 2.05 eV to 2.78 eV, ε₁ is negative for one polarisation and positive for another, and that is the widest of several such stretches. But to count as hyperbolic it has to be larger in size than ε₂ in both, and no such range is 0.05 eV wide. Within that stretch it comes nearest at 2.58 eV, where ε is −2.8 + 25i along b and 3.2 + 26i at 29° from a."]}, "run_times": {"this_property": ["r²SCAN single point with independent-particle optics (6 atoms, 448 k-points, 48 empty bands, k·p interpolation between the k-points): 22 min on 4 vCPUs (AMD EPYC)."]}}